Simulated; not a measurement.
{"formula": "Rh5IrPt6", "space_group": "Immm", "property": "orbital make-up of the electronic states", "method": {"name": "r²SCAN, with Löwdin's projections of the states", "program": "our DFT code", "known_error": "In our tests on 61 crystals, our DFT code and VASP agreed within 0.05 eV on a centre and 1 point on a share nine times in ten, but another choice of orbitals often changes a share by 10 to 60% of itself, and typically moves a centre by 0.1 eV, or by 0.3 for an early metal's d and 0.7 for a metal's p."}, "notes": ["Our DFT code projects the states on free atoms' orbitals, made orthogonal by Löwdin's method, and our own script averages over energy, so counts and shares are approximate.", "A shell's centre is the mean energy of the middle 80% of its filled states, over all its element's atoms, and its marks are the means around their 10% and 90% points. Its count includes its share of the bonds, so a formally empty shell has one too.", "Energies are from the Fermi level, and states are counted down to −12 eV. A shell may have gaps between its marks, so its centre is a mean and needn't be a level. Weight in a distant band can pull a mark far out, and the centre too.", "Densities of states are of both spins, and are converged to about 5%, except beside narrow peaks and in dips. Those at the Fermi level are averaged over about 0.1 eV, so beside a steep edge they take in its tail.", "The rest of the states lies in shells that aren't named, such as most elements' outer s, or in no orbital, as between the atoms. Most metals' empty p shells aren't projected on, so their neighbours' counts and shares take in part of that weight.", "These states are calculated without spin–orbit coupling, which would split Ir 5d and Pt 5d."], "caution": "The crystal's structure or ground state is in some doubt; see the notes after the results.", "structure": {"cell": {"a": 3.877, "b": 7.731, "c": 11.636}, "sites": [["Rh", "2a", 0, 0, 0], ["Rh", "4i", 0, 0, 0.3335], ["Rh", "4j", 0.5, 0, 0.1659], ["Ir", "2d", 0.5, 0, 0.5], ["Pt", "4h", 0, 0.2494, 0.5], ["Pt", "8l", 0, 0.2505, 0.1666]], "relaxed_in": "r²SCAN", "starting_structure": "a calculated one from the Alexandria database"}, "values": {"filled_shells": {"Rh 4d": {"electrons_per_atom": 8.2, "centre_eV": -2.83, "lower_mark_eV": -5.8, "upper_mark_eV": -0.5}, "Ir 5d": {"electrons_per_atom": 7.8, "centre_eV": -3.43, "lower_mark_eV": -6.4, "upper_mark_eV": -0.6}, "Pt 5d": {"electrons_per_atom": 8.8, "centre_eV": -3.94, "lower_mark_eV": -6.3, "upper_mark_eV": -1.0}}, "states_at_the_fermi_level_per_eV_per_atom": 1.55, "mean_states_per_eV_per_atom_in_ranges_from_the_fermi_level": {"−1.5 to 0 eV": 1.25, "−0.3 to 0 eV": 1.44, "0 to 0.3 eV": 1.73, "0 to 1.5 eV": 0.83}, "shares_at_the_fermi_level_percent": {"Rh 4d": 47, "Pt 5d": 42, "Ir 5d": 8, "the rest": 3}, "states_at_the_fermi_level_per_eV_per_atom_of_its_element": {"Rh 4d": 1.74, "Ir 5d": 1.53, "Pt 5d": 1.3}}, "ground_state": {"method": "r²SCAN", "program": "our DFT code", "energy_above_hull_meV_per_atom": 36, "magnetic_order": "none", "kind_of_order_is_decided_in_this_method": false}, "notes_on_the_results": {"notes": ["Within 1.5 eV of the Fermi level the density of states, per eV and atom and averaged over about 0.1 eV, is highest (1.75) at +0.15 eV. Within 1.5 eV of the Fermi level it is lowest (0.25) at +1.35 eV.", "The remaining notes are on the crystal's structure and ground state.", "The magnetic order is undecided, since the lowest states are too close to rank with confidence."]}, "run_times": {"this_property": ["Our DFT code, r²SCAN single point with density of states (12 atoms, 10×10×10 k-mesh, 19×19×19 k-mesh for the density of states): 2.2 min on 16 vCPUs (Intel Xeon)."]}}